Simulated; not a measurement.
{"formula": "FeCo3Ge", "space_group": "Cmcm", "property": "magnetocrystalline anisotropy and orbital moments", "method": {"name": "r²SCAN with spin–orbit coupling, in the projected form, by second variation, summed by tetrahedra", "program": "dft", "known_error": "On 20 ferromagnetic metals in our tests, given their measured structures and orders, it had the measured easy direction for 16 and the anisotropy constant within a factor of two for 10, but another order can reverse its sign. r²SCAN has no unique form for spins that can tilt. On 60 random magnets with small cells, in the DFT code but with smearing, older PAW data and coarser k-meshes, the spin–orbit part in its multicollinear form, which we trust less, differed from the projected form's by a median of 21%, and had the other sign for 6. In the projected form, second variation came within 10% of self-consistent runs for 56 of the 58 of those that had both."}, "notes": ["The anisotropy field is 2K/M, the magnetic hardness is √(K/μ₀M²), and the bound on the energy product is for a coercivity as large as that field.", "The anisotropy is for 0 K, and includes the dipolar energy. We haven't tested the orbital moments against measurements.", "An element's sites are numbered as they come in the structure.", "The remaining notes are on the crystal's structure and ground state.", "r²SCAN puts the magnetic metals Cr, Fe and Co too low in energy beside many of their compounds, so one that has been made can seem unstable, most of all where that element is among its competing phases.", "r²SCAN can give a metal moments that are too large, or that the real one lacks, and can choose the wrong order."], "structure": {"cell": {"a": 4.002, "b": 14.262, "c": 4.012}, "sites": [["Fe", "4c", 0, 0.1481, 0.25], ["Co", "4c", 0, 0.55, 0.25], ["Co", "4c", 0, 0.7499, 0.25], ["Co", "4c", 0, 0.9496, 0.25], ["Ge", "4c", 0, 0.3491, 0.25]], "relaxed_in": "r²SCAN", "starting_structure": "a calculated one from the Alexandria database"}, "values": {"anisotropy_constant_MJ_per_m3": 0.2, "anisotropy_energy_meV_per_magnetic_atom": 0.017, "easy_axis": "c", "hard_axis": "b", "direction_is_clear_of_the_k_point_error": true, "anisotropy_field_T": 0.32, "magnetic_hardness_parameter": 0.32, "bound_on_the_energy_product_kJ_per_m3": 310, "spin_magnetisation_T": 1.53, "orbital_moments_μB": {"spins along c": {"Fe": 0.048, "Co1": 0.064, "Co2": 0.039, "Co3": 0.055}, "spins along a": {"Fe": 0.048, "Co1": 0.056, "Co2": 0.038, "Co3": 0.062}}}, "ground_state": {"method": "r²SCAN", "program": "dft", "energy_above_hull_meV_per_atom": 37, "magnetic_order": "ferromagnetic"}, "notes_on_the_results": {"notes": ["Spin–orbit coupling is added to the collinear state by second variation. In r²SCAN the spin moments within atomic spheres are Fe 3.02, Co1 1.75, Co2 1.39, Co3 1.75 μB. The magnetic atoms are taken to be those of Fe, Co1, Co2 and Co3.", "The easiest direction is c. Spins along a cost 0.0175 meV per magnetic atom more, and along b, the hardest, 0.0525. The barrier between the first two is K = 0.196 MJ/m³, to within about 0.021 from the k-points and how they are summed.", "In meV per magnetic atom, the energy along a less that along c is made of +0.0163 from spin–orbit coupling in second variation with smearing, +0.0010 from removing the smearing and +0.0001 from the dipolar fields between the atoms (without a sample's shape). Half the change in each element's spin–orbit energy is Fe +0.0026, Co +0.0173, Ge −0.0036. That splits what two elements cause together equally between them, and would add up to the first part if second order were exact.", "Orbital moments are means over a site's atoms, projected on orthogonalised (Löwdin) atomic orbitals, in second variation, and positive where parallel to the atom's spin.", "The dipolar part is summed over the spin density of the run without spin–orbit coupling. It leaves out each atom's field on itself, taking an atom to be all the points that lie nearest to it.", "In its projected form, r²SCAN sees the spin density only along the direction that is being tested, so a tilt of the spins away from that direction has no exchange field.", "The finest k-mesh has 2,592 points. The directions' energies are summed on it by tetrahedra, which have no smearing but converge more slowly with the k-mesh. The density, the spin and orbital moments and the elements' shares have a Gaussian smearing of 0.1 eV. The PAW data and the cutoff, of 561 eV, are the defaults of the DFT code."]}, "run_times": {"this_property": ["r²SCAN single point (10 atoms, 324 k-points, spin-polarised): 29 s on 4 vCPUs (Intel Xeon).", "NumPy and SciPy, dipolar sum over the spin density: 4 s on 4 vCPUs (Intel Xeon).", "r²SCAN single point with force-theorem magnetic anisotropy, continued from the converged state (10 atoms, 324 k-points, 2,592-point k-mesh for the non-self-consistent bands, spin-polarised): 4.3 min on 4 vCPUs (Intel Xeon).", "Together these used 20 vCPU-minutes."]}}